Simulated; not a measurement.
{"formula": "Ba3Sr4O7", "space_group": "Immm", "property": "Seebeck coefficient against doping and temperature", "of": {"carriers": "holes"}, "method": {"name": "Boltzmann equation at a constant relaxation time, on r²SCAN's bands with spin–orbit coupling", "program": "The DFT code and BoltzTraP2 26.3.1", "known_error": "In our only tests with gaps over 1 eV in r²SCAN, on three oxides and TiCoSb, whose gaps reach 2.2 eV, it fell short of all 14 measured coefficients, typically by a third. Our checks add no k-points between the lines that a note describes, so a value can occasionally be off by several times what they show, above all where many bands cross near an edge, as in a supercell."}, "notes": ["Each mass is that of one parabolic band with as many holes and the same conductivity or Seebeck coefficient.", "While one sign of carrier conducts, the coefficient depends on how the relaxation time changes with energy, and not on its length. The second set of values has scattering in proportion to the density of states, which in doped crystals missed measurements by more, nearly always falling short, and sometimes had the wrong sign.", "Doping only moves the Fermi level in the static crystal's bands, which is crude at 10²¹ per cm³. Phonon drag and polarons are left out, and whether the crystal can be so doped or so heated isn't calculated.", "The remaining notes are on the crystal's structure and ground state.", "The gap in r²SCAN is typically 20 to 30% too narrow, by our tests."], "caution": "Some of these results are doubtful; see the notes after them.", "structure": {"cell": {"a": 3.763, "b": 5.336, "c": 26.466}, "sites": [["Ba", "2a", 0, 0, 0], ["Ba", "4i", 0, 0, 0.1451], ["Sr", "4i", 0, 0, 0.2852], ["Sr", "4i", 0, 0, 0.4282], ["O", "2d", 0.5, 0, 0.5], ["O", "4j", 0.5, 0, 0.0735], ["O", "4j", 0.5, 0, 0.2221], ["O", "4j", 0.5, 0, 0.3597]], "relaxed_in": "r²SCAN", "starting_structure": "a calculated one from the Materials Project"}, "values": {"net_doping_per_cm3": [1e+18, 1e+19, 1e+20, 1e+21], "seebeck_coefficient_microvolt_per_K": {"300 K": [619, 422, 234, 123], "600 K": [760, 562, 367, 194], "900 K": [818, 620, 423, 232]}, "seebeck_coefficient_with_scattering_by_density_of_states_microvolt_per_K": {"300 K": [561, 363, 164, 23], "600 K": [659, 461, 266, 105], "900 K": [733, 534, 338, 161]}, "seebeck_coefficient_by_axis_microvolt_per_K": {"a": {"300 K": [657, 460, 276, 133], "600 K": [777, 579, 382, 194], "900 K": [819, 620, 422, 226]}, "b": {"300 K": [614, 417, 228, 121], "600 K": [757, 559, 365, 194], "900 K": [818, 620, 423, 233]}, "c": {"300 K": [730, 532, 338, 98], "600 K": [764, 566, 366, 164], "900 K": [850, 652, 455, 271]}}, "conductivity_over_relaxation_time_1e18_per_ohm_m_s": {"300 K": [0.02, 0.2, 1.9, 15], "600 K": [0.016, 0.16, 1.5, 14], "900 K": [0.013, 0.13, 1.3, 13]}, "conductivity_over_relaxation_time_by_axis_1e18_per_ohm_m_s": {"a": {"300 K": [0.006, 0.06, 0.6, 6.7], "600 K": [0.006, 0.06, 0.6, 5.9], "900 K": [0.0053, 0.053, 0.53, 5.1]}, "b": {"300 K": [0.055, 0.54, 5.2, 38], "600 K": [0.041, 0.4, 4.0, 36], "900 K": [0.035, 0.35, 3.5, 33]}, "c": {"300 K": [0.00026, 0.0026, 0.029, 0.45], "600 K": [0.0003, 0.003, 0.031, 0.29], "900 K": [0.00027, 0.0027, 0.027, 0.26]}}, "fermi_level_below_the_valence_band_top_eV": {"300 K": [-0.13, -0.07, 0.0, 0.1], "600 K": [-0.32, -0.2, -0.08, 0.06], "900 K": [-0.54, -0.36, -0.18, 0.01]}, "conductivity_mass_in_electron_masses": {"300 K": [1.4, 1.4, 1.5, 1.9], "600 K": [1.8, 1.8, 1.8, 2.0], "900 K": [2.1, 2.1, 2.1, 2.2]}, "seebeck_mass_in_electron_masses": {"300 K": [2.6, 2.7, 2.8, 4.6], "600 K": [3.9, 3.9, 4.0, 4.6], "900 K": [4.1, 4.1, 4.1, 4.2]}, "highest_power_factor_over_relaxation_time_1e10_W_per_m_K2_s": {"300 K": 22, "600 K": 53, "900 K": 69}, "doping_at_that_power_factor_per_cm3": {"300 K": 1e+21, "600 K": 1e+21, "900 K": 1e+21}, "seebeck_coefficient_at_that_power_factor_microvolt_per_K": {"300 K": 123, "600 K": 194, "900 K": 232}, "gap_of_these_bands_eV": 2.81}, "ground_state": {"method": "r²SCAN", "program": "dft", "energy_above_hull_meV_per_atom": 36, "magnetic_order": "none"}, "notes_on_the_results": {"notes": ["The bands have a gap of 2.81 eV, against a gap of 2.88 eV without spin–orbit coupling.", "The sums count the calculated bands' states within 1.2 eV of the band edges, with BoltzTraP2's limit on the Fermi function's argument (fd._FD_XMAX) set to 60. For the second set, our script finds the mean squared velocity at each energy in bins of 0.005 meV, on up to eight randomly shifted k-meshes.", "BoltzTraP2 interpolated the bands from 736 k-points that symmetry leaves distinct, and misses further points near the edges by about 1 meV. The crystal's lattice planes lie up to 13.2 Å apart, so each k-point near a band edge was put on a line of 16 across the zone, at right angles to those planes. As a check, the sums were repeated with lines of half as many, and with a Fourier series that is smoother from one line to the next, each time with other random shifts. That changes the given tables of Seebeck coefficients and conductivities by 5% or less, with a coefficient's size taken as at least 86 μV/K and at most 500.", "The values without an axis are for grains of all orientations side by side. It can conduct under 5% as well along c as it does at best, so the coefficient there is of little use.", "The highest power factor is sought among the dopings of 10¹⁷ to 10²¹ per cm³ that give the coefficient the carriers' own sign, and leave the Fermi level within 0.5 eV of the gap. At 300, 600 and 900 K it is still rising at one of those limits."]}, "run_times": {"this_property": ["r²SCAN+SOC single point with band energies, 6 runs (14 atoms, 48 k-points): from 24 s (bands at 40 k-points) to 2.1 min (bands at 184 k-points) on 16 vCPUs, summing to 5.8 min.", "BoltzTraP2, band interpolation and Boltzmann transport, 3 runs (14 atoms, 20 bands): from 31 s (394 irreducible k-points) to 42 s (736 irreducible k-points) on 4 vCPUs (AMD EPYC), summing to 1.9 min.", "Together these used 1.7 vCPU-hours."]}}